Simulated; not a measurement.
{"property": "XPS core-level shifts at a defect", "host": "zinc-blende GaAs", "formula": "GaAs", "space_group": "F-43m", "defect": "As on a site of Ga next to Mg on a site of Ga", "symbol": "As_Ga–Mg_Ga(+1)", "charge": 1, "series": ["Core-level shifts of Mg in zinc-blende GaAs", "Core-level shifts of the host's atoms around a guest on a site of Ga next to As on a site of Ga in zinc-blende GaAs"], "method": "Every value is calculated by DFT, and not measured, in the plane-wave PAW program VASP 6.6.1. The cell has 216 sites, on a lattice from r²SCAN in our DFT code, with one mean-value k-point, a cutoff of 410 eV, a finer grid for the density than usual and the PAW files As_GW, Ga_GW and Mg_GW. The start is the lowest state of this charge in an earlier search of many sites, shapes and spins, in r²SCAN and HSE06. Its relaxation is in the meta-GGA r²SCAN, as a closed shell. That state's bonds, charges and core levels are used to choose at most three atoms, within 5.5 Å of the defect. On that structure, r²SCAN, the screened hybrid HSE06 and the GGA PBEsol give each one's binding energy as the difference of two total energies (ΔSCF), without and with a whole core hole. Its electron leaves the cell, the valence electrons relax, and the atoms and the other core electrons are held. The hole has no spin, and there is no spin–orbit coupling. Such an energy holds a constant of the PAW file, so only its shift is given, from a reference in the same supercell. Our own code aligns each cell with the perfect one by its far atoms' core levels, and takes out the potential of a charged defect's images, as Kumagai and Oba's point charges (Phys. Rev. B 89, 195205) in the crystal's calculated static permittivity. Bader charges are from critic2, with the smooth valence density summed in the whole density's basins, so they can differ from all-electron ones. The warm-ups start from neutral atoms' density, which in a charged cell draws a harmless warning from VASP's mixer (BRMIX).", "definitions": "A positive shift is to a higher binding energy. It's that between two peaks of one sample, with one Fermi level, in the limit of few defects. A defect that moves the Fermi level also moves all the peaks together, which isn't counted. A charged defect's own potential is counted, with no screening by free carriers or by a nearby defect of the other sign. The initial-state part is from the Kohn–Sham core level in the ground state, and the screening part is the rest, which is negative where the electrons screen the hole better than at the reference. The final state is the one that an SCF with a closed shell reached, and there are no satellites, widths or intensities. Few atoms lie beside a dilute defect, so a shift doesn't show that its peak could be seen. A small v is a vacancy.", "lab_check": "This method missed its lab check, whose mark was a mean miss of 25%. On 36 shifts of a host's atom with one or two known bonds changed, r²SCAN's mean miss was 0.63 eV, or 56% of the measured shifts' mean size (59% in HSE06 and 52% in PBEsol). Of the 34 that were measured at 0.3 eV or more, it gave 33 the right sign and 1 almost no shift, but it gave the smaller shift of Si–H in silicon the wrong sign. All are lines of O, C, Si, Ge or As, so no metal's line was checked, and none was measured at a lone defect in a bulk crystal. They are of the same bond at a surface, at an interface or in a film, where its strain, screening and charge differ. Our shift was too large in 13 of the 14 where our defect was charged (mostly O–H), and too small in 15 of the 22 where it was neutral. On 6 shifts between two forms of a guest, mostly in heavily doped or implanted samples, r²SCAN's mean miss was 2.55 eV (89%), with every sign right. Most of that miss is from two shifts in SiO₂ between forms of opposite charge, which it made about 2.5 times too large.", "known_error": "In our tests in r²SCAN, a cell about twice as large moved 35 shifts at 16 charged defects by a mean 0.02 eV (1.5% of their mean size) and at most 0.08, and 12 shifts at 6 neutral ones by a mean 0.04 eV (6%) and at most 0.15, at a deep defect in silicon. A cutoff of 600 eV with harder PAW files for the light elements moved 20 shifts by a mean 0.01 eV (0.7%). Like atoms' core levels in the perfect cells differ by up to 0.04 eV, and mostly by under 0.01, so a shift of under 0.1 eV means little. Searching 61 defects again, with three times the random moves, found a lower state at 7 of their 183 stable charges (4%).", "notes": ["With one k-point, atoms that should be alike beside a deep defect in silicon can differ in their places and shifts, and the most shifted of them is the one given. This host's narrow gap probably gives it the same error.", "In our test on one pair of gas molecules, the frozen core of this PAW file for Mg made the Mg 2p shift 13% larger than all-electron ΔSCF's in PySCF.", "This PAW file for As freezes the shallow 3d shell that holds the hole, which can put its shifts off, above all beside O or F. "], "lines": [{"line": "Mg 2p", "atom": "Mg2", "which": "the defect's own Mg", "neighbours_in_r²SCAN": "4 As at 2.52 to 2.59 Å", "Bader_charge_in_r²SCAN_e": 1.53, "against": "the line of Mg_Ga(-1) in the same crystal", "shift_eV": {"r²SCAN": 0.54, "HSE06": 0.55, "PBEsol": 0.51}, "agreement_between_methods": "The three methods agree on the sign. They span 0.04 eV, or 8% of their mean size.", "parts_in_r²SCAN_eV": {"initial_state": 0.54, "screening": 0.0}, "alignment_and_images_included_in_r²SCAN_eV": 0.34, "reference_sites_in_r²SCAN": [{"neighbours": "4 As at 2.54 Å", "Bader_charge_e": 1.53}]}, {"line": "As 3d", "atom": "As1", "which": "part of the defect itself, on no site of As's own or sharing one", "neighbours_in_r²SCAN": "4 As at 2.44 to 2.49 Å", "Bader_charge_in_r²SCAN_e": 0.07, "against": "the line of As in the perfect crystal", "note": "With the hole the lowest empty level lies only 0.04 eV in r²SCAN above the highest filled one, at this k-point, and the far atoms feel only part of the charge that they do of a hole in the perfect crystal (72% in r²SCAN). So some charge may have fallen towards that hole, or another final state may lie close by, and this shift is less sure.", "shift_eV": {"r²SCAN": 2.18, "HSE06": 2.25}, "no_value": {"PBEsol": "With the core hole, a level was partly filled."}, "agreement_between_methods": "The two methods agree on the sign. They span 0.07 eV, or 3% of their mean size.", "parts_in_r²SCAN_eV": {"initial_state": 2.41, "screening": -0.23}, "alignment_and_images_included_in_r²SCAN_eV": 0.16, "reference_sites_in_r²SCAN": [{"neighbours": "4 Ga at 2.45 Å", "Bader_charge_e": -0.67}]}, {"line": "As 3d", "atom": "As9", "which": "of the As at and around the defect, the one with the largest negative initial-state shift, which is on or near a site of its own, 2.5 Å from the nearest part of the defect", "neighbours_in_r²SCAN": "3 Ga at 2.42 to 2.43 Å and 1 Mg at 2.53 Å", "Bader_charge_in_r²SCAN_e": -0.93, "against": "the line of As in the perfect crystal", "shift_eV": {"r²SCAN": -0.32, "HSE06": -0.32, "PBEsol": -0.27}, "agreement_between_methods": "The three methods agree on the sign. They span 0.05 eV, or 16% of their mean size.", "parts_in_r²SCAN_eV": {"initial_state": -0.38, "screening": 0.06}, "alignment_and_images_included_in_r²SCAN_eV": 0.15, "reference_sites_in_r²SCAN": [{"neighbours": "4 Ga at 2.45 Å", "Bader_charge_e": -0.67}]}], "structure_in_r²SCAN": {"shape": "One As lies on a 4-fold site of Ga, with 4 As at 2.44 to 2.49 Å. One Mg lies on a 4-fold site of Ga, with 4 As at 2.52 to 2.59 Å. Those two atoms are 4.08 Å apart.", "largest_force_eV_per_Å": 0.03, "triplet_above_the_closed_shell_at_this_structure_and_k_point_eV": 0.79, "nearest_and_most_shifted_atoms": {"columns": "atom, x, y and z (Å from the defect's middle), Bader charge (e), and initial-state shift (eV; As 3d, Ga 2p and Mg 2p) from its own site in the perfect crystal, or for one of the defect's own atoms from its reference. The initial-state shifts of Ga are rough here, with the d shell frozen, which has moved them by up to 0.6 eV, or more than their size", "rows": ["As1 -1.442 0.041 -1.442 +0.07 +2.41", "Mg2 1.443 -0.041 1.442 +1.53 +0.54", "As3 -0.044 1.473 -0.043 -0.64 +0.60", "As4 -2.879 1.455 -2.878 -0.43 +1.01", "As5 0.013 -1.414 -2.840 -0.43 +1.01", "As6 -2.841 -1.414 0.013 -0.43 +1.01", "As7 2.908 -1.448 -0.047 -0.94 -0.35", "As8 -0.046 -1.447 2.908 -0.94 -0.35", "As9 2.868 1.491 2.868 -0.93 -0.38", "Ga10 1.476 -2.853 -1.362 +0.66 +0.24", "Ga11 -1.363 -2.853 1.477 +0.66 +0.24", "Ga12 4.251 0.045 4.251 +0.67 +0.03", "Ga13 4.274 -2.839 1.397 +0.67 +0.01", "Ga14 1.397 -2.839 4.274 +0.67 +0.01", "Ga15 -1.366 2.880 -4.283 +0.66 +0.37", "Ga16 -4.283 2.880 -1.365 +0.66 +0.37"]}, "references": {"Mg_Ga(-1)": "One Mg lies on a 4-fold site of Ga, with 4 As at 2.54 Å."}, "primitive_cell_Å": ["2.8340 -2.8341 0.0000", "-2.8340 0.0000 -2.8340", "2.8340 2.8341 0.0000"], "supercell_matrix": [[3, 6, 3], [3, 0, 3], [3, 0, -3]], "nearest_image_Å": 17}, "run_times": ["r²SCAN relaxation in VASP, with core levels and a triplet's single point, 2 runs (216 atoms): 1,041 to 1,213 s each on 16 vCPUs (AMD EPYC).", "r²SCAN relaxation of the perfect cell in VASP, with core levels (216 atoms): 655 s on 16 vCPUs (AMD EPYC).", "r²SCAN single point in VASP, and its Bader charges in critic2, 3 runs (216 atoms): 976 to 1,069 s each on 16 vCPUs (AMD EPYC, Intel Xeon).", "r²SCAN single points without a core hole and with each, in VASP, from a semilocal warm-up, 3 runs (216 atoms): 1,325 to 1,416 s each on 16 vCPUs (AMD EPYC, Intel Xeon).", "HSE06 single point without a core hole, in VASP, from a semilocal warm-up, 3 runs (216 atoms): 1,531 to 2,380 s each on 16 vCPUs (AMD EPYC).", "HSE06 single point with a core hole, in VASP, from a semilocal warm-up, 5 runs (216 atoms): 1,523 to 2,286 s each on 16 vCPUs (AMD EPYC, Intel Xeon).", "PBEsol single points without a core hole and with each, in VASP, from a semilocal warm-up, 3 runs (216 atoms): 564 to 817 s each on 16 vCPUs (AMD EPYC).", "PBEsol single point without a core hole, in VASP, from a semilocal warm-up (216 atoms): 140 s on 16 vCPUs (Intel Xeon)."]}